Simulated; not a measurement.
{"formula": "C16H22N2O4S", "space_group": "P1", "property": "orbital make-up of the electronic states", "method": {"name": "r²SCAN+rVV10, with Löwdin's projections of the states", "program": "our DFT code", "known_error": "In our tests on 61 crystals, our DFT code and VASP agreed within 0.05 eV on a centre and 1 point on a share nine times in ten, but another choice of orbitals often changes a share by 10 to 60% of itself, and typically moves a centre by 0.1 eV, or by 0.3 for an early metal's d and 0.7 for a metal's p."}, "notes": ["Our DFT code projects the states on free atoms' orbitals, made orthogonal by Löwdin's method, and our own script averages over energy, so counts and shares are approximate.", "A shell's centre is the mean energy of the middle 80% of its filled states, over all its element's atoms, and its marks are the means around their 10% and 90% points. Its count includes its share of the bonds, so a formally empty shell has one too.", "What a shell has below the lowest energy that is counted, as in the 2s bands of N, O and F, is left out, so its count can be short.", "Energies are from the valence-band top, and states are counted down to −12 eV. A shell may have gaps between its marks, so its centre is a mean and needn't be a level. Weight in a distant band can pull a mark far out, and the centre too.", "The shares of the highest filled and the lowest empty state are means over any states that are degenerate with them. Those within 0.3 eV can differ, since a flatter band nearby can outweigh that state.", "The rest of the states lies in shells that aren't named, such as most elements' outer s, or in no orbital, as between the atoms."], "caution": "The crystal's structure or ground state is in some doubt; see the notes after the results.", "values": {"filled_shells": {"C 2p": {"electrons_per_atom": 2.7, "centre_eV": -5.25, "lower_mark_eV": -9.1, "upper_mark_eV": -2.2}, "H 1s": {"electrons_per_atom": 0.7, "centre_eV": -5.43, "lower_mark_eV": -9.8, "upper_mark_eV": -3.2}, "O 2p": {"electrons_per_atom": 4.5, "centre_eV": -4.11, "lower_mark_eV": -8.1, "upper_mark_eV": -1.5}, "N 2p": {"electrons_per_atom": 3.7, "centre_eV": -4.75, "lower_mark_eV": -10.0, "upper_mark_eV": -1.2}, "S 3p": {"electrons_per_atom": 3.8, "centre_eV": -3.84, "lower_mark_eV": -8.0, "upper_mark_eV": -1.4}}, "shares_within_0.3_eV_of_the_valence_band_top_percent": {"C 2p": 84, "S 3p": 8, "O 2p": 5, "N 2p": 1, "H 1s": 1, "the rest": 1}, "shares_within_0.3_eV_of_the_conduction_band_bottom_percent": {"C 2p": 82, "O 2p": 9, "S 3p": 5, "N 2p": 1, "the rest": 3}, "shares_of_the_highest_filled_state_percent": {"C 2p": 87, "S 3p": 5, "O 2p": 5, "H 1s": 1, "N 2p": 1, "the rest": 1}, "shares_of_the_lowest_empty_state_percent": {"C 2p": 82, "O 2p": 8, "S 3p": 5, "N 2p": 1, "the rest": 3}}, "structure": {"cell": {"a": 5.12, "b": 5.746, "c": 15.14, "alpha": 82.33, "beta": 82.45, "gamma": 68.43}, "sites": [["C", "1a", 0, 0, 0], ["C", "1a", 0.0029, 0.9137, 0.3421], ["C", "1a", 0.0975, 0.1901, 0.0068], ["C", "1a", 0.1441, 0.3622, 0.7134], ["C", "1a", 0.1696, 0.8704, 0.132], ["C", "1a", 0.2742, 0.6978, 0.2139], ["C", "1a", 0.3573, 0.5957, 0.7748], ["C", "1a", 0.4785, 0.6199, 0.8532], ["C", "1a", 0.58, 0.5291, 0.193], ["C", "1a", 0.5684, 0.3395, 0.4378], ["C", "1a", 0.6071, 0.7881, 0.8518], ["C", "1a", 0.6869, 0.9053, 0.5227], ["C", "1a", 0.7299, 0.8165, 0.9268], ["C", "1a", 0.7929, 0.1126, 0.4806], ["C", "1a", 0.865, 0.9802, 0.9254], ["C", "1a", 0.9263, 0.1916, 0.5496], ["H", "1a", 0.0306, 0.3197, 0.5176], ["H", "1a", 0.0796, 0.0282, 0.583], ["H", "1a", 0.0892, 0.3479, 0.9583], ["H", "1a", 0.1149, 0.183, 0.73], ["H", "1a", 0.1405, 0.5842, 0.2297], ["H", "1a", 0.2879, 0.354, 0.6531], ["H", "1a", 0.4239, 0.8526, 0.3091], ["H", "1a", 0.4158, 0.4395, 0.49], ["H", "1a", 0.4632, 0.4976, 0.9133], ["H", "1a", 0.4567, 0.2853, 0.3924], ["H", "1a", 0.5517, 0.9641, 0.5836], ["H", "1a", 0.5971, 0.4322, 0.1342], ["H", "1a", 0.5677, 0.8577, 0.4781], ["H", "1a", 0.6196, 0.9063, 0.7901], ["H", "1a", 0.6524, 0.388, 0.2489], ["H", "1a", 0.6649, 0.4695, 0.4017], ["H", "1a", 0.7157, 0.6405, 0.1787], ["H", "1a", 0.7154, 0.6992, 0.9884], ["H", "1a", 0.7623, 0.2892, 0.5996], ["H", "1a", 0.8655, 0.7382, 0.5419], ["H", "1a", 0.8732, 0.1064, 0.8658], ["H", "1a", 0.9446, 0.5154, 0.7025], ["O", "1a", 0.0337, 1.0137, 0.4133], ["O", "1a", 0.2647, 0.4004, 0.7883], ["O", "1a", 0.3395, 0.7288, 0.7044], ["O", "1a", 0.7852, 0.8939, 0.3246], ["N", "1a", 0.0445, 0.8197, 0.072], ["N", "1a", 0.2497, 0.8349, 0.29], ["S", "1a", 0.2408, 0.1473, 0.1056]], "relaxed_in": "r²SCAN+rVV10", "starting_structure": "a measured one from the Crystallography Open Database"}, "ground_state": {"method": "r²SCAN+rVV10", "program": "our DFT code", "energy_above_hull_meV_per_atom": 174, "magnetic_order": "none"}, "notes_on_the_results": {"notes": ["The remaining notes are on the crystal's structure and ground state.", "Its volume ends 7% smaller than in the measured structure from which it began. The calculation leaves out thermal and zero-point expansion.", "In our tests on crystals of molecules, so narrow a gap in r²SCAN+rVV10 was typically 25 to 40% narrower than HSE06's, which may itself be too narrow."]}, "run_times": {"this_property": ["Our DFT code, r²SCAN+rVV10 single point with density of states (45 atoms, 90 k-points, 528-point k-mesh for the density of states): 3.2 min on 16 vCPUs (AMD EPYC)."]}}